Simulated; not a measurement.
{"formula": "Mg3Bi2", "space_group": "P-3m1", "property": "surface energy and band edges", "of": {"face": "(0 1 -1 1)", "termination": "Bi, with Mg at 1.43 Å beneath it as cut"}, "method": {"name": "r²SCAN+rVV10 on a slab, with HSE06 for the band edges that are marked so", "program": "dft", "known_error": "In our tests on ten faces, ionisation energies were on average 0.4 eV off in HSE06 and 0.8 in r²SCAN, and up to 1.1 and 1.7 too low (MgO), and seven faces' affinities 0.3 and 0.4 eV off on average, and up to 0.9 and 1.2; the surface energy is untested."}, "notes": ["The cut breaks 15.4 Mg–Bi (2.90 to 3.15 Å) and 2.6 Mg–Mg (3.29 Å) bonds per nm², for the two new faces together.", "The Mg–Mg pairs were taken for bonds by their distances alone. Here those atoms are at most weakly bonded to each other, so those pairs are better read as contacts.", "The slab is bare and stoichiometric. A learned potential (PET-OMat) chose its cut and starting positions, from which r²SCAN+rVV10 relaxed it, with its middle held. A reconstruction may have been missed.", "The remaining notes are on the crystal's structure and ground state.", "Without spin–orbit coupling, the gap in r²SCAN+rVV10 of a compound of Pb, Bi or Po can be far wider than the real one, as it is in PbTe and Bi₂Te₃.", "With spin–orbit coupling a gap in r²SCAN+rVV10 is usually too narrow, so it needn't be nearer the real one than the gap without."], "caution": "Some of these results are doubtful; see the notes after them.", "values": {"surface_energy_J_per_m2": 0.59, "ionisation_energy_eV": 4.65, "electron_affinity_eV": 4.39, "ionisation_energy_hse06_eV": 4.66, "electron_affinity_hse06_eV": 4.42, "gap_at_face_eV": 0.26, "tensile_surface_stress_averaged_over_directions_N_per_m": -0.1, "outer_atoms_move_out_from_slab_middle_A": {"Bi": 0.22}}, "structure": {"cell": {"a": 4.647, "c": 7.373}, "sites": [["Mg", "1a", 0, 0, 0], ["Mg", "2d", "1/3", "2/3", 0.3711], ["Bi", "2d", "1/3", "2/3", 0.7773]], "relaxed_in": "r²SCAN+rVV10", "starting_structure": "a calculated one from the Materials Project", "slab": {"atoms": 30, "thickness_A": 21.2, "surface_cell": {"a": 4.65, "b": 8.72, "gamma": 105.5}}}, "ground_state": {"method": "r²SCAN+rVV10", "program": "dft", "energy_above_hull_meV_per_atom": 0, "magnetic_order": "none"}, "notes_on_the_results": {"notes": ["The values leave out spin–orbit coupling, which takes the crystal's gap from 0.26 to 0.00 eV, and can move both band edges. If it inverts the bands, the real face may have states that cross the gap."]}, "run_times": {"this_property": ["The learned potential PET-OMat, first guess at the structure, which DFT may not use (5 atoms): 8 s on 4 vCPUs (Intel Xeon).", "The learned potential PET-OMat, screening and relaxations of candidate slabs, 3 runs (at most 128 atoms): from 29 s (1 face) to 2.6 min (12 faces) on 16 vCPUs, summing to 4.4 min.", "r²SCAN+rVV10 relaxation in a fixed cell, 7 runs (cell with vacuum): from 7 s (15 atoms, 25 k-points, 2 steps) to 33 s (30 atoms, 15 k-points, 5 steps) on 16 vCPUs (AMD EPYC), summing to 2.2 min.", "r²SCAN+rVV10 relaxation in a fixed cell (10 atoms, 25 k-points, cell with vacuum, 3 steps): 11 s on 4 vCPUs (AMD EPYC).", "r²SCAN+rVV10 single point, 7 runs: from 8 s (10 atoms, 140 k-points) to 24 s (30 atoms, 28 k-points, cell with vacuum) on 16 vCPUs (AMD EPYC), summing to 2.0 min.", "r²SCAN+rVV10 single point, 9 runs: from 5 s (5 atoms, 245 k-points) to 22 s (20 atoms, 8 k-points, cell with vacuum) on 4 vCPUs (AMD EPYC), summing to 2.0 min.", "r²SCAN+rVV10 single point with band energies, 4 runs (cell with vacuum): from 9 s (15 atoms, 49 k-points, bands at 12 k-points) to 42 s (30 atoms, 28 k-points, bands at 29 k-points) on 16 vCPUs (AMD EPYC), summing to 2.1 min.", "r²SCAN+rVV10 single point with band energies, 2 runs (5 atoms, bands at 1 k-point): 6 s (144 k-points) and 6 s (196 k-points) on 4 vCPUs (AMD EPYC).", "HSE06 single point with band energies, 4 runs (5 atoms, 144 k-points): from 14 s (bands at 2 k-points) to 20 s (bands at 4 k-points) on 16 vCPUs (AMD EPYC), summing to 69 s.", "HSE06 single point, 4 runs (cell with vacuum): from 34 s (10 atoms, 16 k-points) to 9.7 min (20 atoms, 8 k-points) on 16 vCPUs (AMD EPYC), summing to 25 min.", "Together these used 9.9 vCPU-hours.", "These runs were for 4 cuts of its faces together."]}}